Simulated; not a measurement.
{"formula": "Sr2Pt3Ga5", "space_group": "Ibam", "property": "Bader charges", "method": {"name": "r²SCAN, with Bader's analysis of the density", "program": "our DFT code", "known_error": "In our tests on over 100 crystals, our DFT code's and VASP's mean charges of an element differed by 0.01 e in the median, and by about 0.3 e at most, in perchlorates, where our DFT code's match a calculation with all the electrons."}, "notes": ["Sites are numbered by element in the order of the structure's list, and are given only where an element's atoms differ by 0.05 e or more.", "A Bader charge is not an oxidation state: in a salt it's usually smaller, and in an alloy it also counts how the atoms share the space.", "Our own script averages the atoms' charges, and gives any maximum of the density on a bond between two like atoms of a non-metal or metalloid to those atoms.", "Electrons between the atoms, as in an electride, count as an atom's unless the density has a maximum there.", "The values leave out spin–orbit coupling."], "values": {"mean_charges_e": {"Sr": 1.4, "Pt": -1.29, "Ga": 0.21}, "charges_of_unlike_sites_e": {"Pt1": -1.07, "Pt2": -1.39, "Ga1": 0.45, "Ga2": 0.15, "Ga3": 0.15}, "mean_basin_volumes_Å3": {"Sr": 17.8, "Pt": 25.7, "Ga": 16.8}}, "structure": {"cell": {"a": 10.411, "b": 12.66, "c": 5.965}, "sites": [["Sr", "8j", 0.2299, 0.3663, 0], ["Pt", "4a", 0, 0, 0.25], ["Pt", "8j", 0.1034, 0.6399, 0], ["Ga", "4b", 0.5, 0, 0.25], ["Ga", "8g", 0, 0.2176, 0.25], ["Ga", "8j", 0.1578, 0.1016, 0]], "relaxed_in": "r²SCAN", "starting_structure": "a calculated one from the Alexandria database"}, "ground_state": {"method": "r²SCAN", "program": "our DFT code", "energy_above_hull_meV_per_atom": 0, "magnetic_order": "none"}, "run_times": {"this_property": ["Our DFT code, r²SCAN single point with Bader charges (20 atoms, 288 k-points): 27 s on 16 vCPUs (AMD EPYC)."]}}